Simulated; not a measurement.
{"formula": "NiPd5As4", "space_group": "C2/m", "property": "relaxed structure and formation energy", "method": {"name": "r²SCAN", "program": "dft", "known_error": "On compounds other than oxides and halides in our tests, it missed measured formation enthalpies by 0.06 eV per atom and volumes by 1.6% on average. Its competing phases and elements may have used any of our builds. Put on one zero, their energies agreed within 0.13 meV per atom in nine of ten, but about one magnetic run in fifty ended in another state."}, "notes": ["A learned potential took the relaxation's first steps, and DFT finished it. No distortion of lower symmetry was looked for, except any that an order of spins or orbitals brings, so the crystal may be unstable against one.", "The hull is built from a list of measured and predicted phases of these elements, in the same method. Most of those were relaxed by a learned potential and then loosely by DFT, which in a few left the potential's cell as it was.", "In our tests the cohesive energies of 22 transition metals missed by 0.4 eV per atom on average, and a compound carries its elements' errors in proportion.", "The states at the Fermi level are averaged over about 0.1 eV.", "A label such as Pd1 counts that element's sites, in the structure's order.", "Our list of phases has no other structure of this formula, so none was compared."], "structure": {"cell": {"a": 15.759, "b": 3.681, "c": 5.686, "beta": 102.1}, "sites": [["Ni", "2a", 0, 0, 0], ["Pd", "2c", 0, 0, 0.5], ["Pd", "4i", 0.2899, 0, 0.8829], ["Pd", "4i", 0.3213, 0, 0.4127], ["As", "4i", 0.1354, 0, 0.286], ["As", "4i", 0.4342, 0, 0.1752]], "relaxed_in": "r²SCAN", "before_relaxation": {"source": "a calculated one from the Alexandria database", "space_group": "C2/m", "cell": {"a": 15.754, "b": 3.768, "c": 5.721, "beta": 102.05}, "sites": [["Ni", "2a", 0, 0, 0], ["Pd", "2c", 0, 0, 0.5], ["Pd", "4i", 0.2891, 0, 0.8821], ["Pd", "4i", 0.3214, 0, 0.4137], ["As", "4i", 0.1367, 0, 0.2861], ["As", "4i", 0.4353, 0, 0.1744]]}}, "values": {"formation_energy_eV_per_atom": -0.297, "energy_above_hull_meV_per_atom": 77, "cohesive_energy_eV_per_atom": 3.96, "band_gap_eV": 0.0, "states_at_fermi_level_per_eV_per_atom": 0.37, "unenhanced_sommerfeld_coefficient_mJ_per_K2_per_mol_of_atoms": 0.88, "density_g_per_cm3": 9.17, "volume_Å3_per_atom": 16.12, "magnetic_order": "none", "dimensions_of_bonding": 3, "is_polar": false, "nearest_neighbours_Å": {"Ni–As": 2.4, "Pd–As": 2.45}, "neighbours": {"Ni": "6 As (2 at 2.40 and 4 at 2.43 Å) and 2 Pd at 2.84 Å [NiAs₆ octahedron, angles 81 to 99°]", "Pd1": "6 As (4 at 2.66 and 2 at 2.67 Å) and 2 Ni at 2.84 Å [PdAs₆ octahedron, angles 85 to 95°]", "Pd2": "3 As (2 at 2.48 and 1 at 2.52 Å) and 6 Pd at 2.73 to 2.95 Å", "Pd3": "4 As (1 at 2.45, 2 at 2.51 and 1 at 2.87 Å) and 4 Pd (1 at 2.82, 2 at 2.84 and 1 at 2.95 Å)", "As1": "1 Ni at 2.40 Å and 6 Pd at 2.48 to 2.87 Å", "As2": "2 Ni at 2.43 Å and 4 Pd (1 at 2.45, 1 at 2.52 and 2 at 2.66 Å)"}, "shortest_distances_of_other_pairs_Å": {"Ni–Ni": 3.68}, "lowest_mixture_of_other_formulas": [{"formula": "NiPd2As2", "space_group": "Ibam", "share_of_atoms": 0.5, "formation_energy_eV_per_atom": -0.381, "structure_is_by_analogy": true}, {"formula": "Pd7As3", "space_group": "R-3", "share_of_atoms": 0.364, "formation_energy_eV_per_atom": -0.376, "structure_is_by_analogy": true}, {"formula": "PdAs2", "space_group": "Pa-3", "share_of_atoms": 0.136, "formation_energy_eV_per_atom": -0.345, "structure_is_from": "the Materials Project"}], "energy_above_that_mixture_meV_per_atom": 77}, "notes_on_the_results": {"notes": ["Through its 6 As, Ni shares faces with 2 Pd, edges with 2 Ni and 4 Pd, and corners with 14 Pd. Through its 6 As, Pd1 shares faces with 2 Ni, edges with 6 Pd, and corners with 4 Ni and 10 Pd (Pd–As–Pd 129 to 139°). Through its 3 As, Pd2 shares edges with 2 Ni and 1 Pd, and corners with 11 Pd (Pd–As–Pd 64 to 136°). Through its 4 As, Pd3 shares edges with 5 Pd, and corners with 5 Ni and 8 Pd (Pd–As–Pd 64 to 139°).", "The formation energy is relative to ferromagnetic fcc Ni, fcc Pd (ferromagnetic in r²SCAN, unlike the real metal; the moments lower that metal by about 10 meV per Pd atom) and black As (not its usual form).", "No lower state came from starting with parallel or opposed spins."]}, "run_times": {"relaxation_and_ground_state": ["The learned potential PET-OMat, first guess at the structure, which DFT may not use (10 atoms): 11 s on 4 vCPUs (AMD EPYC).", "r²SCAN single point, 4 runs (10 atoms): from 19 s (200 k-points, light settings) to 23 s (240 k-points, light settings) on 4 vCPUs (Intel Xeon), summing to 88 s.", "r²SCAN single point, 8 runs: from 10 s (10 atoms, 200 k-points, spin-polarised, light settings) to 54 s (20 atoms, 120 k-points, spin-polarised, light settings) on 16 vCPUs, summing to 3.5 min.", "r²SCAN relaxation, 2 runs (10 atoms, 5 steps): 21 s (240 k-points) and 37 s (675 k-points) on 16 vCPUs (Intel Xeon).", "r²SCAN single point with band energies (10 atoms, 288 k-points, bands at 431 k-points): 28 s on 16 vCPUs (Intel Xeon).", "Together these used 85 vCPU-minutes."]}}